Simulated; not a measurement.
{"formula": "SrMoO4", "space_group": "C2/m", "property": "elastic stiffness", "method": {"name": "r²SCAN, from the stresses under small strains with the atoms relaxed, at 0 K", "program": "dft", "known_error": "In our tests of r²SCAN on semiconductors and insulators without moments, the bulk modulus was typically 6% from the measured one (167 crystals), and the shear modulus 4%, mostly too high (57)."}, "notes": ["The remaining notes are on the crystal's structure and ground state.", "In a wide-gap oxide of Ti, V, Nb, Ta, Mo or W, the gap in r²SCAN is typically 0 to 15% below the measured edge of absorption, by our tests."], "caution": "Some of these results are doubtful; see the notes after them.", "structure": {"cell": {"a": 11.4, "b": 10.529, "c": 7.698, "beta": 99.73}, "sites": [["Sr", "4g", 0, 0.1948, 0], ["Sr", "4i", 0.2219, 0, 0.3614], ["Mo", "4h", 0, 0.2468, 0.5], ["Mo", "4i", 0.266, 0, 0.8927], ["O", "4i", 0.146, 0, 0.0224], ["O", "4i", 0.2045, 0, 0.6688], ["O", "8j", 0.0502, 0.1551, 0.3308], ["O", "8j", 0.1171, 0.3418, 0.6035], ["O", "8j", 0.1485, 0.3631, 0.055]], "relaxed_in": "r²SCAN", "starting_structure": "a guess, made by putting other elements into another crystal's structure, and relaxing or resizing it with learned potentials"}, "values": {"bulk_modulus_GPa": null, "shear_modulus_GPa": null, "young_modulus_GPa": null, "poisson_ratio": null, "elastically_stable": null, "elastic_constants_GPa": null, "density_g_per_cm3": 3.61}, "measured": ["Measured on SrMoO4 (scheelite, I41/a): density 4.662 g/cm³."], "ground_state": {"method": "r²SCAN", "program": "dft", "energy_above_hull_meV_per_atom": 100, "magnetic_order": "none"}, "notes_on_the_results": {"notes": ["A strain of about 1% moves atoms by up to 0.68 Å, and that cell ends about 2 meV per atom below the relaxed crystal. So the crystal is unstable, or only a small barrier keeps it from a lower structure, and there are no reliable elastic constants. Atoms of the site O2, counting that element's sites in the structure's order, move furthest, one of them roughly along b, under the strain ε₂ = −1%, ε₄ = +1.5%, ε₆ = +0.1% (x along a and y in the plane of a and b).", "A linear fit to the stresses all the same gives, in GPa, C₁₁ = 77.3, C₁₂ = 37.6, C₁₃ = 19.4, C₂₂ = 33.3, C₂₃ = 2.9, C₃₃ = 101, C₄₄ = −23.3, C₅₅ = 7.0, C₆₆ = 32.0, C₁₅ = 0.7, C₂₅ = 1.8, C₃₅ = −2.9, C₄₆ = −15.4 (atoms relaxed under strains of about 1%, x along a and y in the plane of a and b). By those the crystal would be mechanically unstable, but such a fit can't show that it is. These numbers may be far off, and don't count as results.", "That fit includes the lower structure's stress, so its numbers aren't this crystal's.", "The remaining notes are on the crystal's structure and ground state.", "The crystal lies 100 meV per atom above another structure of this formula, one from the Materials Project in space group I4_1/a."]}, "run_times": {"this_property": ["r²SCAN relaxation in a fixed cell for the elastic constants, 8 runs (24 atoms, 48 k-points): from 18 s (5 steps) to 55 s (9 steps) on 16 vCPUs (AMD EPYC), summing to 3.9 min."]}}